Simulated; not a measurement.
{"formula": "BiGeTe3", "space_group": "C2/m", "property": "phonon spectrum", "method": {"name": "harmonic phonons by finite displacements in r²SCAN+rVV10", "program": "The DFT code for the forces and phonopy 4.13 for the interpolation, with our own scripts for the force constants and sums", "known_error": "In our tests on crystals that r²SCAN makes metals without moments, the entropy at 298 K was typically 2% from the measured one and at worst 13% too low (13 crystals), the highest optical frequency at Γ, without any longitudinal shift, typically 4% and at worst 14% (14), and the zone's boundary wasn't tested."}, "notes": ["The force constants are from frozen waves at 6 distinct wavevectors, on a superlattice that is at least 8 Å across. The softest waves were calculated again with more k-points.", "The electrons are smeared by 0.15 eV, which weakens any anomaly that comes from the Fermi surface.", "On a superlattice under 10 Å across the displacements may be off by 5% or more, since it has few of the long waves on which they rest.", "The sums over the modes are given whether or not the crystal survives to each temperature, and leave out anharmonicity, thermal expansion and the electrons' part.", "The k-points can move a metal's low modes far: in our tests a denser mesh raised one by half in one metal, and made a large imaginary one real in another.", "An instability that the Fermi surface causes between the calculated wavevectors could be missed, as could a weak one to a uniform strain.", "The Debye temperature is that of a Debye spectrum with the same mean frequency, and can lie far from the usual one, which rests on the sound waves.", "The dispersion's lines are in the reciprocal axes of the conventional cell, and run from Γ up to the wave that doubles the primitive cell. A point with * is interpolated, which is least sure for the lowest branches, and can make a real mode imaginary. On a superlattice under 10 Å across, a low mode with * can be off by half or more, as one was in our test of HfVGe.", "Wavevectors q are in the reciprocal axes of the conventional cell.", "The vibrations are calculated without spin–orbit coupling, which can shift them with such heavy atoms."], "caution": "Some of these results are doubtful; see the notes after them.", "structure": {"cell": {"a": 24.239, "b": 4.328, "c": 6.132, "beta": 93.43}, "sites": [["Bi", "4i", 0.1145, 0, 0.1841], ["Ge", "4i", 0.3049, 0, 0.2999], ["Te", "4i", 0.1154, 0, 0.6958], ["Te", "4i", 0.2918, 0, 0.7552], ["Te", "4i", 0.4795, 0, 0.7852]], "relaxed_in": "r²SCAN+rVV10", "starting_structure": "a calculated one from the Alexandria database"}, "values": {"has_imaginary_modes": false, "highest_frequency_cm-1": 175, "optical_frequencies_at_gamma_cm-1": [20, 26, 31, 36, 43, 45, 48, 52, 57, 58, 59, 72, 92, 93, 93, 96, 102, 102, 104, 105, 106, 108, 113, 115, 146, 146, 170], "frequencies_at_zone_boundary_cm-1": {"q = (1, 0, 0)": [12, 16, 16, 26, 32, 35, 40, 40, 41, 42, 51, 58, 60, 72, 74, 86, 92, 97, 99, 102, 103, 104, 108, 108, 110, 112, 125, 145, 152, 169], "q = (1/2, 1/2, 0)": [25, 27, 33, 37, 37, 49, 53, 53, 57, 57, 63, 64, 65, 76, 80, 92, 96, 97, 99, 100, 102, 103, 104, 104, 108, 112, 113, 130, 132, 169], "q = (0, 0, 1/2)": [26, 29, 29, 35, 46, 48, 49, 51, 59, 67, 69, 72, 77, 84, 86, 91, 97, 103, 104, 104, 109, 111, 118, 128, 134, 145, 146, 157, 161, 175], "q = (1, 0, 1/2)": [28, 31, 32, 40, 43, 44, 47, 53, 55, 69, 70, 70, 81, 83, 86, 92, 94, 100, 104, 107, 108, 113, 119, 129, 133, 145, 146, 158, 162, 175], "q = (1/2, 1/2, 1/2)": [37, 40, 50, 53, 55, 61, 62, 63, 65, 72, 72, 77, 77, 80, 86, 96, 100, 100, 102, 102, 109, 110, 110, 126, 126, 141, 141, 153, 153, 174]}, "dispersion_cm-1": {"(ζ, 0, 0)": {"ζ = 0": [0, 0, 0, 20, 25, 31, 36, 43, 45, 48, 52, 57, 58, 59, 72, 92, 93, 93, 96, 102, 103, 104, 105, 106, 108, 113, 115, 146, 146, 170], "ζ = 1/2*": [8, 12, 17, 19, 26, 34, 39, 42, 44, 46, 54, 58, 60, 60, 73, 90, 92, 97, 97, 103, 103, 104, 105, 108, 109, 112, 119, 144, 151, 169], "ζ = 1": [12, 16, 16, 26, 32, 35, 40, 40, 41, 42, 51, 58, 60, 72, 74, 86, 92, 97, 99, 102, 103, 104, 108, 108, 110, 112, 125, 145, 152, 169]}, "(0, ζ, 0)": {"ζ = 0": [0, 0, 0, 20, 25, 31, 36, 43, 45, 48, 52, 57, 58, 59, 72, 92, 93, 93, 96, 102, 103, 104, 105, 106, 108, 113, 115, 146, 146, 170], "ζ = 1/2*": [25, 27, 33, 37, 37, 49, 53, 53, 56, 60, 61, 64, 65, 77, 80, 92, 95, 96, 100, 101, 102, 103, 104, 105, 108, 112, 113, 130, 132, 169], "ζ = 1": [12, 16, 16, 26, 32, 35, 40, 40, 41, 42, 51, 58, 60, 72, 74, 86, 92, 97, 99, 102, 103, 104, 108, 108, 110, 112, 125, 145, 152, 169]}, "(0, 0, ζ)": {"ζ = 0": [0, 0, 0, 20, 25, 31, 36, 43, 45, 48, 52, 57, 58, 59, 72, 92, 93, 93, 96, 102, 103, 104, 105, 106, 108, 113, 115, 146, 146, 170], "ζ = 1/4*": [18, 18, 28, 37, 41, 43, 45, 46, 57, 58, 58, 60, 70, 71, 75, 91, 95, 98, 100, 105, 106, 107, 111, 115, 122, 131, 135, 149, 152, 172], "ζ = 1/2": [26, 29, 29, 35, 46, 48, 49, 51, 59, 67, 69, 72, 77, 84, 86, 91, 97, 103, 104, 104, 109, 111, 118, 128, 134, 145, 146, 157, 161, 175]}}, "density_of_states": {"bin_width_cm-1": 10, "percent_of_modes": [0, 1, 3, 8, 10, 10, 8, 6, 5, 9, 16, 7, 5, 4, 4, 2, 1, 3]}, "mean_frequency_cm-1": 86, "mean_frequency_by_element_cm-1": {"Bi": 67, "Ge": 99, "Te": 89}, "debye_temperature_of_the_mean_frequency_K": 166, "widest_gap_cm-1": 7, "branch_groups": [{"branches": 29, "range_cm-1": [0, 162], "kinetic_energy_percent": {"Te": 59, "Bi": 21, "Ge": 21}}, {"branches": 1, "range_cm-1": [169, 175], "kinetic_energy_percent": {"Te": 100}}], "zero_point_energy_meV_per_atom": 16.1, "vibrational_free_energy_meV_per_atom": {"50 K": 14, "100 K": 5, "200 K": -29, "298 K": -75, "600 K": -261, "1000 K": -567}, "vibrational_entropy_J_per_K_mol_atoms": {"50 K": 10.9, "100 K": 24.0, "200 K": 40.0, "298 K": 49.7, "600 K": 66.9, "1000 K": 79.7}, "isochoric_heat_capacity_J_per_K_mol_atoms": {"50 K": 15.4, "100 K": 21.6, "200 K": 24.0, "298 K": 24.5, "600 K": 24.8, "1000 K": 24.9}, "isochoric_specific_heat_at_298_K_J_per_g_K": 0.185, "mean_on_site_force_constant_N_per_m": {"Bi": 67, "Ge": 48, "Te": 69}, "rms_displacement_along_one_axis_at_298_K_Å": {"Bi": 0.126, "Ge": 0.143, "Te": 0.121}, "rms_displacement_along_one_axis_at_0_K_Å": {"Bi": 0.039, "Ge": 0.054, "Te": 0.043}, "rms_displacement_by_axis_at_298_K_Å": {"Bi": {"a": 0.142, "b": 0.122, "c": 0.112}, "Ge": {"a": 0.15, "b": 0.147, "c": 0.131}, "Te": {"a": 0.123, "b": 0.115, "c": 0.124}}}, "ground_state": {"method": "r²SCAN+rVV10", "program": "dft", "energy_above_hull_meV_per_atom": 86, "magnetic_order": "none"}, "notes_on_the_results": {"notes": ["The zone's boundary is listed only where a wave doubles the cell. The softest mode there has 51% of its kinetic energy on Te, 34% on Bi and 15% on Ge, and moves the atoms mostly along c.", "It's calculated as a metal, without LO–TO splitting, so if the real crystal has a gap, the top of each band of modes may be too low.", "The remaining notes are on the crystal's structure and ground state.", "The crystal lies 86 meV per atom above another structure of this formula, one built by analogy with a form of SnGeTe₃, in space group P-31m.", "The ground state's bands, in r²SCAN+rVV10, touch or overlap only slightly, and that functional can close a real gap.", "Spin–orbit coupling takes the ground state's density of states at the Fermi level from 0.05 to 0.08 per eV per atom."]}, "run_times": {"this_property": ["r²SCAN+rVV10 single point, 94 runs: from 21 s (10 atoms, 224 k-points) to 2.9 min (20 atoms, 256 k-points) on 16 vCPUs, summing to 98 min.", "phonopy, phonon spectrum and thermal properties from given force constants (10 atoms): 2 s on 4 vCPUs (AMD EPYC).", "phonopy, phonon density of states from given force constants (10 atoms): 2 s on 4 vCPUs (AMD EPYC).", "phonopy, phonon dispersion from given force constants (10 atoms): 2 s on 4 vCPUs (AMD EPYC).", "Together these used 26 vCPU-hours."]}}